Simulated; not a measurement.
{"formula": "CaZr2TeO8", "space_group": "Cmmm", "property": "point defect", "of": {"defect": "Te on Zr's site"}, "method": {"name": "HSE06 supercell at one k-point, with the atoms held where r²SCAN left them after a search in PBEsol, and corrected for its size", "program": "VASP 6.6.1, with our DFT code for the band gap and the permittivities, and pydefect 0.10.1 for the correction"}, "notes": ["Charges from +2 to 0 were calculated, in a supercell of 48 atoms whose images lie 9.5 Å apart. There, at one mean-value k-point, away from Γ, VASP relaxed eleven defect structures with PBEsol, and then, with r²SCAN, the best at each charge that the defect held. A relaxation stops, often at its first step in the second functional, once it is predicted to gain under 4 meV more in the first or 8 meV in the second, and that gain is counted. One that runs out of steps may have up to 50 meV left. The size correction (after Kumagai and Oba) uses a static permittivity of 15.9 to 19.2 by axis.", "VASP then ran HSE06 on three of the defect's structures and on the perfect cell, with the atoms held. Those are the states that were stable in r²SCAN or might become so, and the hybrid hasn't tested any other charge. The valence-band top is the perfect cell's highest level, moved by r²SCAN's step from its k-point to the true top, and the gap of 3.9 eV is HSE06's by our DFT code. These values leave out spin–orbit coupling, which hardly changes the ground state's gap.", "Only the nearest neighbours are listed, so longer bonds may be left out.", "The remaining notes are on the crystal's structure and ground state.", "The gap in r²SCAN is typically 20 to 30% too narrow, by our tests."], "caution": "Some of these results are doubtful; see the notes after them.", "values": {"host_band_gap_eV": 3.94, "stable_charges": [2, 0], "further_charges_may_be_stable": true, "transition_levels": [{"charges": "+2/0", "above_valence_band_eV": 2.04, "below_conduction_band_eV": 1.9}]}, "structure": {"cell": {"a": 6.759, "b": 6.889, "c": 6.605}, "sites": [["Ca", "2a", 0, 0, 0], ["Zr", "4l", 0, 0.5, 0.2442], ["Te", "2d", 0, 0, 0.5], ["O", "4i", 0, 0.3204, 0], ["O", "4j", 0, 0.285, 0.5], ["O", "8o", 0.195, 0, 0.2894]], "relaxed_in": "r²SCAN", "starting_structure": "a calculated one from the Alexandria database"}, "ground_state": {"method": "r²SCAN", "program": "our DFT code", "energy_above_hull_meV_per_atom": 63, "magnetic_order": "none"}, "notes_on_the_results": {"notes": ["As the Fermi level rises through the gap, the defect's charge goes from +2 to 0. (+2/0) lies 2.04 eV above the valence-band top and 1.90 eV below the conduction-band bottom. It takes more than one electron at once (negative U), and there the charge +1 lies 0.42 eV higher. No negative state was found to be stable in the gap.", "Counting from the valence-band top, the study from r²SCAN's energies, in the same gap, has (+2/0) at 2.14 eV.", "At a charge of +2, it has 6 O at 1.91 to 1.99 Å, where Zr had 6 O at 2.03 to 2.25 Å. At a charge of 0, it has 4 O at 1.97 to 2.15 Å, where Zr had 6 O at 2.03 to 2.25 Å (of which 2 O are now 2.48 Å away).", "No run was made at a negative charge, since the search stops where PBEsol shows no level of the defect's own for more electrons, so such a state isn't ruled out.", "HSE06 often makes so wide a gap too narrow, by a few tenths of an eV or, in the widest, by over 2 eV, so levels may lie further from one edge or both than is given, and one just inside the true gap may be missed."], "on_the_method": {"known_error": "This sort of defect wasn't checked systematically, but donors' levels deeper than 0.1 eV were 0.3 eV from measured ones on average, and anion vacancies' 0.5 eV."}}, "run_times": {"this_property": ["Our DFT code, r²SCAN single point (12 atoms, 72 k-points): 8 s on 4 vCPUs (Intel Xeon).", "Our DFT code, HSE06 single point (12 atoms, 64 k-points): 36 s on 16 vCPUs (Intel Xeon).", "Our DFT code, r²SCAN single point with band energies (12 atoms, 108 k-points, bands at 4 k-points): 10 s on 4 vCPUs (Intel Xeon).", "Our DFT code, r²SCAN DFPT Γ-point phonons, permittivity and Born charges with their ground state (12 atoms, 72 k-points, further k-points of its own for the field's response): 27 s on 16 vCPUs (AMD EPYC).", "pydefect, finite-size charge corrections, 10 runs: 2 to 3 s each on 4 vCPUs (AMD EPYC), summing to 24 s.", "Its runs, timed or not, include those on the perfect crystal, and the semilocal search for the defect's structures."]}}